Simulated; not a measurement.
{"material": "amorphous La₅₃Si₄₇ oxynitride with 18% N", "family": "amorphous high-κ oxides", "design": {"base": "La", "second": "Si", "second_percent": 47, "third": null, "third_percent": 0, "fourth": null, "fourth_percent": 0, "nitrogen": 18}, "nominal_atomic_percent": {"La": 20.45, "N": 11.05, "O": 50.36, "Si": 18.13}, "method": "One cell of this glass, which learned potentials quenched from the melt and DFT then relaxed. One cell's values scatter about the glass's. Springs kept the hot anions from pairing. So fast a quench leaves more disorder than a real glass has, and the composition may really crystallise or unmix. VASP then calculated the cells in r²SCAN+rVV10 at one k-point, without spin. A cell counts as relaxed if no force is over 0.15 eV/Å. A learned potential proposes how the ions follow a strain or a field, and directions in which it slides are pinned. That can leave one cell's modulus a fifth too high. The moduli are Voigt's averages, an upper bound. Neighbours are counted within 1.32 times the cation's usual distance to its three nearest anions, and their means are over the cations. The mean bond length averages each kind of bond's median. The formation energy is from the elements' crystals and molecules, whose runs had their own cutoff and k-meshes, with no correction. The electrons' responses are plain r²SCAN's. The spectrum is of independent electrons on a finer mesh, with the empty bands raised by HSE06's shift. Tauc's line is fitted where α is 30,000 to 200,000 per cm, and no gap is given where it ends well below the cells' lowest transitions. The index is at 633 nm, from ε∞ in a finite field, with that spectrum's dispersion.", "check_against_measurements": {"summary": "Against measurements on dense films and bulk glasses of oxides and oxynitrides, this method's mean error, and its root-mean-square error in a change, were: density 1% low and 5% (45 cases); Young's modulus 18% low and 21% (29 cases); index 1% high and 3% (34 cases); dielectric constant κ 3% low and 37% (76 cases); Tauc gap 13% low and 23% (31 cases, and 1 with no value). Over amorphous materials of all sorts, they were 1% high and 2% for 50 bond lengths, and 1% high and 13% for 53 coordination numbers. No formation energy or thermal conductivity was compared.", "properties": {"density": {"bar": "met", "least_change_taken_as_resolved": "12%"}, "Young's modulus": {"bar": "missed, with an error in a change of 21% (23% among films), against a bar of 11% and 64% for predicting no change", "least_change_taken_as_resolved": "26%"}, "refractive index": {"bar": "missed, with an error in a change of 4.1% among films, against a bar of 3.5% and 19% for predicting no change", "least_change_taken_as_resolved": "7%"}, "dielectric constant κ": {"bar": "missed, with an error in a change of 37% (45% among films), against a bar of 15% and 90% for predicting no change", "least_change_taken_as_resolved": "57%"}, "Tauc gap": {"bar": "missed, with an error in a change of 23%, against a bar of 9% and 39% for predicting no change", "least_change_taken_as_resolved": "26%"}, "mean bond length": {"bar": "missed, with an error in a change of 2.7% among films, against a bar of 2% and 22% for predicting no change", "least_change_taken_as_resolved": "4%"}, "mean coordination number": {"bar": "missed, with an error in a change of 13% (15% among films), against a bar of 10% and 69% for predicting no change", "least_change_taken_as_resolved": "17%"}}}, "atoms_in_the_cell": {"La": 21, "N": 11, "O": 51, "Si": 18}, "density_g_per_cm3": 5.049, "youngs_modulus_gpa": 100.982, "mean_coordination": 5.718, "mean_bond_length_angstrom": 2.249, "formation_energy_ev_per_atom": -3.109, "static_dielectric_constant": 16.097, "refractive_index": 1.953, "tauc_gap_ev": 4.852, "bulk_modulus_gpa": 90.991, "shear_modulus_gpa": 38.395, "electronic_dielectric_constant": 3.708, "hse06_gap_between_levels_at_gamma_ev": 4.445, "failures": [], "structure_from_the_learned_potential": {"cubic_cell_side_angstrom": 11.327, "positions_angstrom": {"La": [[4.863, 3.13, 7.113], [11.01, 9.399, 1.28], [3.576, 5.835, 11.062], [4.213, 0.478, 4.997], [7.207, 5.729, 5.299], [2.956, 6.53, 6.929], [1.271, 1.338, 2.718], [1.455, 6.624, 3.354], [10.485, 8.723, 6.469], [4.074, 4.26, 3.425], [6.63, 3.432, 0.48], [3.58, 9.292, 1.42], [6.773, 6.931, 1.017], [9.681, 3.962, 2.916], [6.857, 8.918, 7.443], [8.74, 0.869, 6.158], [10.091, 1.752, 10.899], [1.037, 10.752, 9.777], [7.502, 9.647, 3.526], [10.101, 5.773, 11.111], [10.926, 4.046, 7.773]], "N": [[0.357, 2.23, 9.184], [7.807, 0.821, 3.897], [9.36, 4.083, 9.618], [3.1, 1.462, 9.587], [3.235, 2.58, 5.019], [2.417, 2.774, 0.833], [0.482, 2.274, 5.772], [1.731, 11.088, 4.954], [2.562, 7.405, 9.252], [7.853, 1.77, 9.68], [5.524, 2.2, 2.915]], "O": [[2.333, 3.271, 7.521], [9.674, 5.897, 4.678], [8.788, 2.988, 7.247], [3.732, 9.318, 4.511], [10.993, 3.485, 0.977], [10.129, 10.286, 10.438], [10.274, 1.613, 3.309], [8.009, 7.204, 3.182], [9.002, 8.638, 8.544], [4.659, 8.282, 7.961], [1.594, 9.169, 3.003], [8.719, 8.141, 11.259], [5.549, 0.269, 9.66], [9.14, 10.721, 2.128], [3.435, 10.138, 9.252], [8.489, 2.036, 1.512], [4.728, 1.414, 0.495], [10.5, 6.473, 2.251], [1.74, 9.575, 0.192], [0.001, 7.616, 10.431], [5.962, 7.989, 5.277], [10.225, 8.459, 3.916], [6.337, 5.903, 10.243], [1.402, 4.318, 2.658], [5.788, 10.811, 2.114], [0.47, 6.376, 8.012], [7.294, 11.286, 7.719], [3.723, 6.707, 4.476], [10.806, 11.092, 6.483], [7.591, 10.231, 10.045], [4.61, 8.217, 10.761], [0.258, 0.382, 0.948], [7.056, 6.415, 7.592], [1.489, 8.252, 5.472], [5.341, 5.114, 1.537], [0.625, 8.987, 8.274], [1.751, 0.64, 7.526], [5.38, 8.125, 2.784], [6.751, 3.973, 8.512], [8.244, 5.029, 1.188], [4.426, 0.584, 7.345], [8.326, 9.654, 5.73], [3.468, 0.369, 2.576], [1.706, 4.846, 5.56], [1.28, 5.207, 0.016], [2.91, 6.954, 1.709], [4.645, 5.379, 8.211], [6.22, 1.914, 5.583], [4.481, 3.599, 10.524], [7.614, 3.616, 4.042], [5.285, 4.66, 5.42]], "Si": [[1.248, 3.961, 1.035], [4.947, 0.86, 2.022], [1.892, 3.227, 5.771], [0.878, 7.572, 9.084], [4.708, 7.963, 4.25], [2.015, 9.489, 4.547], [3.841, 8.508, 9.341], [6.788, 2.188, 4.06], [9.602, 7.042, 3.503], [1.835, 1.999, 8.503], [0.831, 0.621, 6.123], [3.59, 2.35, 11.042], [7.134, 0.306, 9.298], [6.205, 5.552, 8.682], [4.151, 0.252, 8.888], [8.21, 3.191, 8.786], [8.952, 0.927, 2.637], [8.928, 9.247, 10.06]]}}, "structure_relaxed_by_dft": {"cubic_cell_side_angstrom": 11.304, "positions_angstrom": {"La": [[4.853, 3.106, 7.096], [10.978, 9.345, 1.289], [3.565, 5.803, 11.035], [4.21, 0.481, 4.952], [7.198, 5.719, 5.282], [2.967, 6.532, 6.933], [1.264, 1.353, 2.735], [1.444, 6.575, 3.38], [10.467, 8.695, 6.474], [4.067, 4.263, 3.391], [6.646, 3.422, 0.43], [3.571, 9.256, 1.459], [6.761, 6.917, 1.018], [9.664, 3.971, 2.878], [6.869, 8.894, 7.457], [8.731, 0.847, 6.108], [10.072, 1.73, 10.888], [1.043, 10.741, 9.778], [7.508, 9.609, 3.523], [10.082, 5.78, 11.044], [10.901, 4.047, 7.75]], "N": [[0.364, 2.257, 9.187], [7.769, 0.803, 3.876], [9.32, 4.092, 9.581], [3.095, 1.462, 9.562], [3.213, 2.575, 4.968], [2.445, 2.809, 0.84], [0.474, 2.269, 5.769], [1.733, 11.083, 4.927], [2.559, 7.39, 9.254], [7.836, 1.762, 9.69], [5.503, 2.194, 2.903]], "O": [[2.337, 3.272, 7.493], [9.686, 5.924, 4.696], [8.769, 2.941, 7.227], [3.717, 9.306, 4.458], [10.955, 3.483, 0.934], [10.096, 10.291, 10.41], [10.235, 1.63, 3.315], [7.983, 7.16, 3.179], [9.003, 8.58, 8.549], [4.67, 8.267, 7.969], [1.563, 9.124, 2.992], [8.711, 8.133, 11.27], [5.537, 0.269, 9.624], [9.125, 10.702, 2.102], [3.423, 10.12, 9.245], [8.468, 2.04, 1.5], [4.734, 1.41, 0.472], [10.491, 6.492, 2.239], [1.761, 9.583, 0.216], [0.014, 7.664, 10.473], [5.961, 8.024, 5.282], [10.158, 8.5, 3.879], [6.34, 5.891, 10.218], [1.322, 4.28, 2.661], [5.771, 10.778, 2.123], [0.402, 6.355, 8.085], [7.301, 11.277, 7.699], [3.723, 6.702, 4.499], [10.791, 11.046, 6.466], [7.556, 10.182, 10.011], [4.606, 8.2, 10.77], [0.259, 0.397, 0.958], [7.071, 6.386, 7.575], [1.477, 8.239, 5.471], [5.349, 5.086, 1.525], [0.631, 8.979, 8.275], [1.732, 0.638, 7.528], [5.391, 8.08, 2.78], [6.725, 3.938, 8.492], [8.25, 5.014, 1.16], [4.4, 0.575, 7.306], [8.312, 9.63, 5.735], [3.446, 0.369, 2.53], [1.694, 4.854, 5.553], [1.272, 5.208, 11.302], [2.919, 6.872, 1.749], [4.639, 5.373, 8.189], [6.203, 1.911, 5.573], [4.482, 3.596, 10.464], [7.623, 3.599, 4.036], [5.282, 4.646, 5.401]], "Si": [[1.234, 3.955, 1.019], [4.939, 0.858, 2.002], [1.877, 3.227, 5.743], [0.876, 7.574, 9.109], [4.712, 7.952, 4.249], [1.997, 9.475, 4.531], [3.839, 8.493, 9.346], [6.769, 2.182, 4.045], [9.584, 7.049, 3.496], [1.831, 2.009, 8.488], [0.83, 0.618, 6.112], [3.593, 2.352, 11.008], [7.124, 0.3, 9.28], [6.203, 5.528, 8.66], [4.135, 0.254, 8.856], [8.192, 3.16, 8.761], [8.921, 0.923, 2.63], [8.913, 9.224, 10.051]]}}, "run_times": ["melt and quench on the learned potential PET-MAD-S 1.6 (with VASP's single points, to correct its pressure), 6 runs (96 to 101 atoms): 4,103 to 12,357 s each on 4 vCPUs (AMD EPYC, Intel Xeon).", "r²SCAN+rVV10 relaxation in VASP, 6 runs (96 to 101 atoms): 315 to 2,184 s each on 16 vCPUs (AMD EPYC, Intel Xeon).", "r²SCAN response to a field in VASP, 4 runs (96 to 101 atoms): 2,223 to 3,760 s each on 16 vCPUs (AMD EPYC).", "r²SCAN+rVV10 force constants in VASP, 4 runs (96 to 101 atoms): 506 to 1,362 s each on 16 vCPUs (AMD EPYC, Intel Xeon).", "r²SCAN+rVV10 elastic constants in VASP, 6 runs (96 to 101 atoms): 911 to 1,665 s each on 16 vCPUs (AMD EPYC, Intel Xeon).", "HSE06 levels in VASP, 4 runs (96 to 101 atoms): 302 to 423 s each on 16 vCPUs (AMD EPYC, Intel Xeon).", "r²SCAN optical spectrum in VASP, 4 runs (96 to 101 atoms): 586 to 985 s each on 16 vCPUs (AMD EPYC, Intel Xeon)."]}